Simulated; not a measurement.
{"formula": "LuGa", "space_group": "Cmcm", "property": "a calculation that gave no result", "of": {"calculation": "magnetocrystalline anisotropy", "settings": {"functional": "r2SCAN", "self-consistent": false}}, "method": {"name": "magnetocrystalline anisotropy, for the crystal as relaxed in r²SCAN", "program": "dft"}, "caution": "The crystal's structure or ground state is in some doubt; see the notes after the results.", "structure": {"cell": {"a": 4.206, "b": 10.52, "c": 3.975}, "sites": [["Lu", "4c", 0, 0.1391, 0.25], ["Ga", "4c", 0, 0.4227, 0.25]], "relaxed_in": "r²SCAN", "starting_structure": "a calculated one from the Materials Project"}, "ground_state": {"method": "r²SCAN", "program": "dft", "energy_above_hull_meV_per_atom": 0, "magnetic_order": "ferromagnetic", "kind_of_order_is_decided_in_this_method": false}, "notes_on_the_results": {"notes": ["The anisotropy is not settled, since the spins' response to spin–orbit coupling could not be solved.", "The remaining notes are on the crystal's structure and ground state.", "The magnetic order is undecided, since the lowest states are too close to rank with confidence. DFT often gives a metal weak moments that the real one lacks, so this one's may not be real."]}, "run_times": {"this_calculation": ["r²SCAN single point with force-theorem magnetic anisotropy, stopped by an error (4 atoms, 600 k-points, spin-polarised): 29 s on 16 vCPUs (AMD EPYC)."]}}